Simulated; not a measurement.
{"formula": "Tl2VCl5", "space_group": "P4/mmm", "property": "refractive index and optical absorption", "method": {"name": "r²SCAN+U+rVV10 by independent particles, moved to HSE06's gap, without excitons, local fields, phonons or spin–orbit coupling", "program": "dft", "known_error": "We have no test on magnets, and in our tests on 54 other crystals with direct gaps over 1.2 eV, it missed the refractive index measured below the gap by 3% on average."}, "notes": ["In a magnet one shift for all transitions is crude, and those within an ion's own shell, which colour many such crystals, are missing. If p, d or f levels of Tl form a band edge, spin–orbit coupling mixes them, which can brighten a weak or forbidden transition, though not one that parity forbids, and can shrink the spread between polarisations.", "The onsets share the error of HSE06's gap. In our tests on 44 magnetic insulators of 3d metals, HSE06 missed the measured gap, mostly an edge of absorption, by 0.7 eV on average, and was usually too wide.", "The remaining notes are on the crystal's structure and ground state.", "In our tests on five chlorides and bromides, the gap in r²SCAN with a U was up to 1.5 eV too narrow.", "r²SCAN+U+rVV10 can choose the wrong magnetic order, or give one to a crystal that really has none."], "values": {"refractive_index_at_long_wavelengths": 1.95, "electronic_permittivity": 3.79, "refractive_index_at_589_nm": 2.01, "refractive_index_at_589_nm_by_polarisation": {"across c": 2.02, "along c": 1.97}, "birefringence_at_long_wavelengths": 0.032, "birefringence_at_589_nm": 0.049, "abbe_number": 21, "onset_of_direct_absorption_at_1_per_μm_eV": 3.02, "onset_above_band_gap_eV": 0.16, "onset_of_direct_absorption_at_10_per_μm_eV": 3.86, "direct_absorption_at_589_nm_per_μm": 0, "efficiency_of_an_ideal_solar_cell_0.5_μm_thick_by_direct_absorption_percent": 1.8}, "structure": {"cell": {"a": 6.849, "c": 4.787}, "sites": [["Tl", "2e", 0, 0.5, 0.5], ["V", "1a", 0, 0, 0], ["Cl", "1b", 0, 0, 0.5], ["Cl", "4j", 0.2437, 0.2437, 0]], "relaxed_in": "r²SCAN+U+rVV10 (U = 1 eV on V)", "starting_structure": "a calculated one, made by putting other elements into a structure from the Materials Project or the Crystallography Open Database and relaxing it with the learned potential PET-OMat"}, "ground_state": {"method": "r²SCAN+U+rVV10", "program": "dft", "energy_above_hull_meV_per_atom": 30, "magnetic_order": "antiferromagnetic"}, "notes_on_the_results": {"notes": ["Every transition is moved up by 1.30 eV, which makes the least direct gap 2.97 eV, as in HSE06. The band gap in HSE06 is 2.86 eV, and without phonons nothing is absorbed between the two.", "The transition across r²SCAN+U+rVV10's least direct gap is forbidden or nearly so: its Kane energy 2|p|²/m is under 0.01 eV. The first transition at that point whose mean Kane energy is 1 eV or more lies 2.71 eV higher.", "Some polarisation reaches 1 per μm at 3.01 eV, and at 3.10 eV all of them do, a spread of 0.09 eV. By axis, it is first reached at 3.01 eV across c and 3.10 eV along c. In between, the strongest absorption falls back to 1.3 per μm, at 3.10 eV.", "Up to 10 eV, the mean ε₂, smoothed by 0.1 eV, has peaks of 1.7 at 4.0 eV, 7.1 at 6.8 eV and 5.6 at 8.2 eV.", "Sunlight (AM1.5G) offers 2.6 mA/cm² above the band gap of 2.86 eV, of which a film 500 nm thick on a mirror, with no reflection at its front, absorbs 0.8 by direct transitions. With only the radiative loss of a perfect absorber with that gap, a film's efficiency would be 1.8%."]}, "run_times": {"this_property": ["HSE06 single point with band energies (16 atoms, 3×3×3 k-mesh, bands at 5 k-points, spin-polarised): 37 s on 16 vCPUs (Intel Xeon).", "r²SCAN+U+rVV10 single point with independent-particle optics (16 atoms, 96 k-points, 48-point k-mesh for the optics, 164 bands, k·p interpolation between the k-points, spin-polarised): 45 s on 16 vCPUs (AMD EPYC).", "r²SCAN+U+rVV10 single point with independent-particle optics (16 atoms, 96 k-points, 1 k-point for the optics, 40 empty bands, spin-polarised): 23 s on 16 vCPUs (AMD EPYC).", "Together these used 28 vCPU-minutes."]}}